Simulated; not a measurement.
{"formula": "LaRh6Ge3Sb", "space_group": "P-6m2", "property": "optical response and colour of a metal", "method": {"name": "r²SCAN", "program": "dft", "known_error": "In our tests on 21 metals, its reflectance near 633 nm missed the measured one by 4 percentage points in the median, but by 19 to 28 in copper, TiN and AuAl₂, and in an earlier test by 38 in VN."}, "notes": ["The spectrum is that of independent particles, without local fields or spin–orbit coupling. The free electrons' damping isn't calculated, but taken as 0.1 eV. The transitions between bands are smeared by 0.1 eV, and their lifetimes, which would smooth peaks and dips, are left out.", "A reflectance is a flat surface's at normal incidence, and the colour is that of its mirror reflection in daylight. They and ε are means over polarisations. The film is free-standing and has that mean ε, and the sunlight is AM1.5G. The sphere is far smaller than the wavelength, and a value for a range is a mean over photon energy.", "r²SCAN misplaces the f levels of La, so the transitions from or to them are unreliable.", "The lowest plasmon is taken as the first energy at which ε₁ rises through zero with an ε₂ under 2, or under 5 if that zero is sharp. The strongest peak of energy loss can lie far higher. Over 8 eV ε₁ often grazes zero, so the plasmon can be many eV wide, and another zero could have counted. Its energy hasn't been tested against measurement."], "values": {"unscreened_plasma_energy_of_free_electrons_eV": 3.26, "least_unscreened_plasma_energy_over_polarisations_eV": 2.95, "polarisation_of_plasmon_and_onset": "along c", "lowest_plasmon_eV": 16.81, "interband_onset_eV": null, "reflectance_percent": {"450 nm": 49, "550 nm": 50, "633 nm": 52, "650 nm": 53}, "permittivity_at_633_nm": {"ε1": 2.7, "ε2": 20}, "interband_ε2": {"0.5 eV": 24, "0.75 eV": 44, "1 eV": 24, "1.25 eV": 28, "1.5 eV": 30, "2 eV": 20, "3 eV": 14, "5 eV": 9.5}, "colour_CIELAB": {"L*": 77, "a*": 0, "b*": 2, "C*": 2}, "sunlight_absorbed_by_an_opaque_piece_percent": 46, "daylight_through_a_10_nm_film_percent": 23, "width_of_hyperbolic_range_eV": 0.0, "absorption_of_a_small_sphere_in_water_um2_per_um3": {"400 to 700 nm": 14, "700 to 1350 nm": 4.4}, "mean_interband_ε2_from_800_to_2500_nm": 31}, "structure": {"cell": {"a": 7.306, "c": 3.924}, "sites": [["La", "1a", 0, 0, 0], ["Rh", "3j", 0.5376, 0.4624, 0], ["Rh", "3k", 0.1953, 0.8047, 0.5], ["Ge", "3k", 0.8006, 0.1994, 0.5], ["Sb", "1c", "1/3", "2/3", 0]], "relaxed_in": "r²SCAN", "starting_structure": "a calculated one from the Open Quantum Materials Database"}, "ground_state": {"method": "r²SCAN", "program": "dft", "energy_above_hull_meV_per_atom": 21, "magnetic_order": "none"}, "notes_on_the_results": {"notes": ["The free electrons' plasma energy is 3.26 eV (3.0 across c and 3.8 along c). The plasmon is given for light polarised along c, where the crystal conducts best. That polarisation's ε₁ first rises through zero at 0.59 eV, but with an ε₂ of 27 that is too damped to count as a plasmon. The lowest zero that is sharp, or has little loss, is the plasmon at 16.81 eV.", "Up to 8 eV, the mean ε₂ of the transitions between bands has local peaks of 45 at 0.7 eV and 30 at 1.4 eV. For light polarised along c, the ε₂ of the transitions between bands is already over 1 at 0.3 eV, the lowest energy that is looked at, so no onset is given. A clear window, in which it stays under 1 just above the plasmon, is looked for only where the plasmon lies under 5 eV.", "The absorption of a small sphere of it in water has no strong, clear peak between 0.5 and 5 eV, but rises to 49 μm² per μm³ by 5 eV. The sphere's plasmon needs ε₁ near −3.5 and a small ε₂.", "From 3.89 eV to 5.82 eV, ε₁ is negative for one polarisation and positive for another, and that is the widest of several such stretches. But to count as hyperbolic it has to be larger in size than ε₂ in both, and no such range is 0.05 eV wide. Within that stretch it comes nearest at 4.88 eV, where ε is 1.9 + 9.6i across c and −2.3 + 9.8i along c."]}, "run_times": {"this_property": ["r²SCAN single point with independent-particle optics (11 atoms, 396 k-points, 185 bands, k·p interpolation between the k-points): 2.2 min on 4 vCPUs (AMD EPYC)."]}}